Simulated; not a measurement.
{"formula": "VFe2Rh", "space_group": "P4/mmm", "property": "optical response and colour of a metal", "method": {"name": "r²SCAN", "program": "dft", "known_error": "In our tests on 21 metals, its reflectance near 633 nm missed the measured one by 4 percentage points in the median, but by 19 to 28 in copper, TiN and AuAl₂, and in an earlier test by 38 in VN."}, "notes": ["The spectrum is that of independent particles, without local fields or spin–orbit coupling. The free electrons' damping isn't calculated, but taken as 0.1 eV. The transitions between bands are smeared by 0.1 eV, and their lifetimes, which would smooth peaks and dips, are left out.", "A reflectance is a flat surface's at normal incidence, and the colour is that of its mirror reflection in daylight. They and ε are means over polarisations. The film is free-standing and has that mean ε, and the sunlight is AM1.5G. The sphere is far smaller than the wavelength, and a value for a range is a mean over photon energy.", "These are the figures of the magnetic order that is given, and can change much with that order. The plasma energy and colour can be far off if the moments are false.", "The lowest plasmon is taken as the first energy at which ε₁ rises through zero with an ε₂ under 2, or under 5 if that zero is sharp. The strongest peak of energy loss can lie far higher. Over 8 eV ε₁ often grazes zero, so the plasmon can be many eV wide, and another zero could have counted. Its energy hasn't been tested against measurement.", "The remaining notes are on the crystal's structure and ground state.", "r²SCAN puts the magnetic metals Cr, Fe and Co too low in energy beside many of their compounds, so one that has been made can seem unstable, most of all where that element is among its competing phases.", "r²SCAN can give a metal moments that are too large, or that the real one lacks, and can choose the wrong order."], "values": {"unscreened_plasma_energy_of_free_electrons_eV": 4.77, "polarisation_of_plasmon_and_onset": "none, as they are those of the mean ε", "lowest_plasmon_eV": 11.09, "interband_onset_eV": null, "reflectance_percent": {"450 nm": 64, "550 nm": 66, "633 nm": 64, "650 nm": 63}, "permittivity_at_633_nm": {"ε1": 8.3, "ε2": 46}, "interband_ε2": {"0.5 eV": 40, "0.75 eV": 33, "1 eV": 21, "1.25 eV": 24, "1.5 eV": 31, "2 eV": 45, "3 eV": 24, "5 eV": 7.5}, "colour_CIELAB": {"L*": 84, "a*": -1, "b*": 1, "C*": 1}, "sunlight_absorbed_by_an_opaque_piece_percent": 38, "daylight_through_a_10_nm_film_percent": 9, "width_of_hyperbolic_range_eV": 0.0, "absorption_of_a_small_sphere_in_water_um2_per_um3": {"400 to 700 nm": 7.9, "700 to 1350 nm": 3.5}, "mean_interband_ε2_from_800_to_2500_nm": 28}, "structure": {"cell": {"a": 3.703, "c": 3.742}, "sites": [["V", "1a", 0, 0, 0], ["Fe", "2e", 0, 0.5, 0.5], ["Rh", "1c", 0.5, 0.5, 0]], "relaxed_in": "r²SCAN", "starting_structure": "a calculated one from the Alexandria database"}, "ground_state": {"method": "r²SCAN", "program": "dft", "energy_above_hull_meV_per_atom": 60, "magnetic_order": "ferrimagnetic"}, "notes_on_the_results": {"notes": ["The free electrons' plasma energy is 4.77 eV (4.8 across c and 4.7 along c). The mean ε₁ first rises through zero at 0.98 eV, but with an ε₂ of 24 that is too damped to count as a plasmon. The lowest zero that is sharp, or has little loss, is the plasmon at 11.09 eV.", "Up to 8 eV, the mean ε₂ of the transitions between bands has a local peak of 46 at 2.0 eV. It is already over 1 at 0.3 eV, the lowest energy that is looked at, so no onset is given. A clear window, in which it stays under 1 just above the plasmon, is looked for only where the plasmon lies under 5 eV.", "Between 0.5 and 5 eV, a small sphere of it in water absorbs with its most prominent peak at 1.02 eV, where its cross-section for each volume is 4.4 μm² per μm³ and ε is 2.7 + 23i for the polarisation that absorbs most. By 5 eV that cross-section has risen further, to 65. The sphere's plasmon needs ε₁ near −3.5 and a small ε₂."]}, "run_times": {"this_property": ["r²SCAN single point with independent-particle optics (4 atoms, 3,888 k-points, 972-point k-mesh for the optics, 70 bands, k·p interpolation between the k-points, spin-polarised): 70 s on 4 vCPUs (AMD EPYC)."]}}